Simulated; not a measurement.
{"formula": "C14H13PS", "space_group": "P2_1", "property": "Bader charges", "method": {"name": "r²SCAN+rVV10, with Bader's analysis of the density", "program": "our DFT code", "known_error": "In our tests on over 100 crystals, our DFT code's and VASP's mean charges of an element differed by 0.01 e in the median, and by about 0.3 e at most, in perchlorates, where our DFT code's match a calculation with all the electrons."}, "notes": ["Sites are numbered by element in the order of the structure's list, and are given only where an element's atoms differ by 0.05 e or more.", "A Bader charge is not an oxidation state: in a salt it's usually smaller, and in an alloy it also counts how the atoms share the space.", "Our own script averages the atoms' charges, and gives any maximum of the density on a bond between two like atoms of a non-metal or metalloid to those atoms.", "The remaining notes are on the crystal's structure and ground state.", "In a crystal of molecules, the gap in r²SCAN+rVV10 was typically 35 to 45% narrower than by G₀W₀ in our tests."], "structure": {"cell": {"a": 8.244, "b": 9.033, "c": 8.739, "beta": 115.53}, "sites": [["C", "2a", 0.0195, 0, 0.2711], ["C", "2a", 0.0309, 0.0043, 0.9361], ["C", "2a", 0.0394, 0.0934, 0.4049], ["C", "2a", 0.0771, 0.5811, 0.5185], ["C", "2a", 0.1162, 0.3929, 0.7845], ["C", "2a", 0.1534, 0.9187, 0.8754], ["C", "2a", 0.2125, 0.4751, 0.5744], ["C", "2a", 0.2317, 0.3809, 0.7074], ["C", "2a", 0.2598, 0.8103, 0.0136], ["C", "2a", 0.2734, 0.8457, 0.1748], ["C", "2a", 0.3386, 0.6806, -0.0077], ["C", "2a", 0.3629, 0.7536, 0.3137], ["C", "2a", 0.4228, 0.5856, 0.1295], ["C", "2a", 0.4359, 0.6218, 0.2895], ["H", "2a", -0.0116, 0.1125, 0.8775], ["H", "2a", 0.0621, 0.6555, 0.4159], ["H", "2a", 0.0891, 0.4386, 0.0881], ["H", "2a", 0.0746, 0.8618, 0.7559], ["H", "2a", 0.1369, 0.3217, 0.8915], ["H", "2a", 0.1445, 0.1765, 0.4464], ["H", "2a", 0.2436, 0.9953, 0.8524], ["H", "2a", 0.3038, 0.4656, 0.5153], ["H", "2a", 0.3381, 0.2992, 0.7524], ["H", "2a", 0.3315, 0.6521, 0.869], ["H", "2a", 0.3745, 0.7819, 0.4387], ["H", "2a", 0.4758, 0.4808, 0.1106], ["H", "2a", 0.5038, 0.5481, 0.3962], ["P", "2a", 0.1638, 0.0205, 0.1647], ["S", "2a", 0.3233, 0.1934, 0.2386]], "relaxed_in": "r²SCAN+rVV10", "starting_structure": "a measured one from the Crystallography Open Database"}, "values": {"mean_charges_e": {"C": -0.17, "H": 0.06, "P": 2.61, "S": -1.05}, "charges_of_unlike_sites_e": {"C1": -0.69, "C2": -0.63, "C3": -0.04, "C4": -0.04, "C5": -0.05, "C6": 0.02, "C7": -0.04, "C8": -0.03, "C9": -0.03, "C10": -0.69, "C11": -0.03, "C12": -0.03, "C13": -0.05, "C14": -0.04, "H1": 0.05, "H2": 0.06, "H3": 0.08, "H4": 0.05, "H5": 0.07, "H6": 0.08, "H7": 0.03, "H8": 0.07, "H9": 0.07, "H10": 0.08, "H11": 0.07, "H12": 0.06, "H13": 0.06}, "mean_basin_volumes_Å3": {"C": 11.2, "H": 6.5, "P": 7.3, "S": 37.9}}, "ground_state": {"method": "r²SCAN+rVV10", "program": "our DFT code", "energy_above_hull_meV_per_atom": 120, "magnetic_order": "none"}, "notes_on_the_results": {"notes": ["The basins leave out 2% of the cell, where the density is under 0.001 electrons per bohr³."]}, "run_times": {"this_property": ["Our DFT code, r²SCAN+rVV10 single point with Bader charges (58 atoms, 72 k-points): 41 s on 16 vCPUs (AMD EPYC)."]}}